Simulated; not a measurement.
{"material": "amorphous SiO₂/largely crystalline HfO₂ with an oxide layer of 75% Sn and 25% Tc", "family": "dipole layers between amorphous silica and largely crystalline hafnia", "design": {"dopant": "Tc", "codopant": "Sn", "share": 75}, "added_cations_1e14_per_cm2": {"Sn": 5.44, "Tc": 1.81}, "method": "Learned potentials made this structure. NEP89 quenched the two films, and PET-MAD relaxed them, and then, with every mass set to 25 u, melted the middle of the stack at 5000 K, held it at 3200 K for 4.5 ps, cooled it to 1400 K in 9 ps and then to 100 K, and relaxed it. r²SCAN at 500 eV (PAW, Γ point, dipole correction) then relaxed it for up to 12 steps, towards 0.12 eV/Å. Atoms tagged 0 stayed where the potentials put them, and those tagged 2 moved as one body. The undoped stacks' and crystalline oxides' values were calculated beforehand in the DFT code, with the same PAW files. A threshold shift is the vacuum step of a blank, which is the same stack with a layer of HfO₂, less this stack's. In trials with Tc alone, no chain of bonds joined the silica to the hafnia in 8 of 11 cells. The shift of such a cell is that of two separate faces with the oxide between them, and not of a bonded gate stack.", "check_against_measurements": "This method missed its check: for six elements, differences between mean shifts were 0.32 V off, where 0.25 was allowed and predicting no change gives 0.44. That supports a large change's direction, and not its size. The other quantities are unchecked. No measured shift was compared for Sn. No measured shift was compared for Tc.", "limits": "There is no silicon channel, gate metal or fixed charge, and the layer was put at the interface by hand. The potentials have no explicit long-range electrostatics. PET-MAD's energies favour large dipoles more than r²SCAN's do, so it probably exaggerates differences between layers. The slab's free faces can set its gap. The melt's height is fixed by an assumed volume for each oxide, which the added thickness mostly repeats.", "note": "This is one small glass. Its step scatters from glass to glass by 0.6 to 1.2 V, depending on the layer, so only the mean of many is a prediction. A state's shares are as the DFT code divides it among the atoms, and another division would give other shares.", "zero_of_the_shifts": "The blank only adds HfO₂ to HfO₂, which should shift nothing, yet its vacuum step lies 0.26 ± 0.05 V from that of the stack with no layer, for an unknown cause. So the zero of these shifts is unsure by about that much, and those from the blank were mostly more negative than the measured ones.", "threshold_shift_of_all_cells_V": {"mean": 0.016, "standard_error": 0.079, "cells": 110, "mean_from_the_stack_with_no_layer": 0.303}, "r2SCAN": {"vacuum_step_hafnia_less_silica_eV": -1.818, "slab_gap_eV": 0.731, "highest_filled_state_shares": {"O": 0.95, "Si": 0.0, "Hf": 0.04, "Sn": 0.01, "Tc": 0.0}, "lowest_empty_state_shares": {"O": 0.48, "Si": 0.0, "Hf": 0.02, "Sn": 0.01, "Tc": 0.48}, "threshold_shift_V": -0.04, "largest_force_left_eV_per_angstrom": 0.118, "dopants": {"Sn": {"effective_coordination_number": 4.58, "oxygen_bond_angstrom": 2.013, "share_of_its_oxygens_on_Si": 0.17, "share_of_its_oxygens_on_Hf": 0.57}, "Tc": {"effective_coordination_number": 3.99, "oxygen_bond_angstrom": 1.732, "share_of_its_oxygens_on_Si": 0.0, "share_of_its_oxygens_on_Hf": 0.44}}, "Si_O_Si_bridges": 46, "oxygens_on_one_Si": 4, "O_O_bonds": 0}, "structure_from_the_learned_potentials": {"cell_angstrom": [10.5, 10.5, 30.0], "elements": "O O Si O Si O O O O O Si Si O O O O O O O Si O O Si O O O O O Si O O O O Si O Si O Si O O Si O O O Si O O O Si O Si Si Si Si Si O O O O O O O O O Si Si Si Si O Si O Si Hf O O O Hf Hf O O O O O O Hf Hf O O O O O O O O O O O O O O O Hf Hf O O Hf Hf O O Hf Hf O O O Hf O O Hf Hf Hf O Hf O O O O O Hf O O Hf Hf O Hf O O O O Hf Hf O O Hf Hf Sn O Tc O Sn O O O Sn O O O O Sn Sn O O O O Tc Sn O O O O O O", "tags": "000100110111100000111011001101010000010101100100101111111100111110000000112212212121222121111221222222112111122221221122112121122211211112121112111111111111111111111111111", "positions_angstrom": [[3.497, 2.172, 6.16], [4.709, 10.22, 8.487], [0.591, 2.062, 8.522], [7.427, 2.545, 9.22], [2.102, 1.363, 6.17], [1.678, 7.81, 5.062], [0.706, 2.106, 10.1], [4.089, 3.282, 11.631], [9.574, 1.588, 8.178], [8.754, 0.358, 10.268], [7.152, 4.081, 9.582], [9.637, 5.164, 11.116], [6.283, 4.262, 10.919], [1.025, 2.388, 5.504], [9.637, 4.157, 6.253], [4.038, 8.484, 5.714], [7.383, 0.137, 8.129], [5.687, 0.768, 6.32], [4.998, 8.209, 10.491], [5.58, 3.584, 12.197], [0.037, 6.073, 10.094], [10.448, 8.305, 8.795], [4.673, 1.0, 9.505], [8.579, 4.634, 10.027], [1.365, 6.654, 7.442], [8.922, 6.267, 7.873], [8.318, 7.534, 10.08], [2.389, 8.009, 9.688], [2.509, 8.99, 5.82], [9.434, 8.927, 12.023], [2.26, 10.498, 5.295], [3.379, 1.103, 10.5], [4.19, 7.248, 8.091], [8.236, 1.189, 8.997], [9.948, 6.637, 5.527], [6.011, 10.142, 7.461], [7.526, 5.428, 5.833], [3.876, 7.34, 9.695], [5.747, 3.474, 6.234], [5.33, 9.865, 12.546], [4.978, 2.168, 6.774], [1.887, 9.922, 14.715], [10.257, 3.862, 11.834], [4.911, 2.234, 8.417], [9.001, 5.64, 6.381], [6.979, 7.859, 12.284], [5.216, 6.1, 6.194], [1.629, 1.094, 7.718], [0.372, 2.376, 11.647], [0.963, 3.523, 7.882], [5.44, 8.315, 12.071], [9.541, 7.016, 9.156], [6.226, 0.653, 12.132], [3.243, 1.942, 11.919], [8.45, 7.647, 11.704], [3.651, 5.961, 10.544], [6.217, 2.175, 12.693], [1.494, 7.275, 12.776], [6.573, 4.87, 8.287], [2.074, 9.091, 7.372], [7.688, 0.196, 12.608], [5.933, 0.847, 10.529], [10.1, 1.114, 12.298], [1.778, 2.359, 12.374], [9.047, 10.494, 11.803], [6.244, 4.941, 6.68], [4.938, 7.596, 6.722], [1.471, 7.997, 8.368], [6.199, 8.6, 6.994], [1.042, 6.544, 5.843], [1.518, 5.007, 5.56], [0.704, 3.779, 6.279], [9.842, 6.396, 20.526], [1.032, 7.844, 20.651], [6.37, 6.568, 23.123], [9.87, 4.045, 22.933], [6.416, 1.08, 20.116], [8.12, 5.453, 23.415], [8.115, 9.332, 24.869], [7.862, 0.066, 21.266], [6.37, 4.044, 22.931], [8.109, 5.496, 21.353], [2.869, 6.568, 23.124], [9.85, 4.407, 19.672], [4.619, 5.454, 23.415], [1.118, 0.206, 23.401], [8.123, 6.893, 24.935], [4.459, 10.196, 16.188], [9.868, 1.325, 23.115], [7.677, 4.391, 17.842], [8.706, 8.142, 20.708], [9.668, 2.885, 14.529], [4.597, 0.679, 21.193], [4.617, 9.333, 24.873], [4.619, 6.893, 24.938], [1.03, 5.402, 21.333], [6.366, 9.296, 22.919], [4.617, 4.079, 24.884], [9.869, 6.571, 23.113], [4.617, 1.638, 24.93], [9.87, 9.299, 22.917], [6.37, 8.043, 24.506], [4.709, 9.647, 18.019], [4.479, 5.379, 21.308], [2.869, 9.294, 22.919], [6.492, 5.918, 17.648], [8.626, 2.878, 18.742], [6.254, 9.53, 19.382], [3.823, 1.228, 13.236], [1.118, 5.454, 23.414], [9.87, 8.041, 24.5], [1.12, 4.08, 24.886], [1.118, 1.637, 24.932], [2.029, 2.707, 20.855], [2.869, 8.042, 24.506], [2.868, 1.32, 23.114], [3.005, 4.481, 16.773], [3.053, 6.868, 20.909], [9.869, 2.787, 24.513], [6.369, 2.786, 24.511], [2.48, 1.945, 18.454], [1.264, 8.429, 18.743], [8.118, 4.079, 24.887], [10.076, 7.563, 15.095], [2.867, 4.044, 22.93], [2.712, 6.758, 18.951], [5.537, 4.545, 13.479], [4.617, 0.204, 23.399], [1.114, 6.892, 24.935], [6.368, 1.321, 23.117], [9.798, 10.114, 20.649], [2.801, 1.013, 20.238], [8.118, 1.637, 24.934], [3.428, 6.444, 17.043], [1.18, 0.142, 21.23], [1.252, 7.602, 16.838], [5.232, 5.525, 16.152], [1.118, 9.332, 24.872], [0.247, 3.32, 21.075], [8.119, 0.207, 23.4], [7.625, 1.229, 18.545], [3.089, 6.984, 15.22], [6.614, 8.315, 20.858], [2.869, 2.786, 24.509], [6.256, 4.789, 20.605], [4.903, 1.241, 18.673], [9.916, 6.704, 16.667], [9.852, 0.338, 15.44], [4.182, 4.308, 14.931], [9.998, 2.432, 17.254], [4.477, 7.425, 12.972], [6.563, 6.583, 19.62], [1.553, 8.039, 14.588], [10.354, 9.771, 18.826], [1.679, 2.002, 15.432], [8.156, 6.945, 16.83], [7.046, 3.015, 20.307], [4.004, 2.971, 17.819], [3.075, 6.161, 12.434], [5.108, 4.479, 18.709], [2.909, 9.655, 18.903], [2.726, 4.684, 13.672], [9.737, 1.794, 20.248], [10.422, 1.895, 15.646], [3.299, 0.759, 15.049], [4.372, 2.468, 15.806], [10.122, 6.945, 18.549], [9.038, 6.207, 12.216], [10.22, 5.111, 16.366], [4.586, 8.017, 21.015], [4.98, 7.663, 17.611]]}, "structure_after_r2SCAN": {"cell_angstrom": [10.5, 10.5, 30.0], "elements": "O O Si O Si O O O O O Si Si O O O O O O O Si O O Si O O O O O Si O O O O Si O Si O Si O O Si O O O Si O O O Si O Si Si Si Si Si O O O O O O O O O Si Si Si Si O Si O Si Hf O O O Hf Hf O O O O O O Hf Hf O O O O O O O O O O O O O O O Hf Hf O O Hf Hf O O Hf Hf O O O Hf O O Hf Hf Hf O Hf O O O O O Hf O O Hf Hf O Hf O O O O Hf Hf O O Hf Hf Sn O Tc O Sn O O O Sn O O O O Sn Sn O O O O Tc Sn O O O O O O", "tags": "000100110111100000111011001101010000010101100100101111111100111110000000112212212121222121111221222222112111122221221122112121122211211112121112111111111111111111111111111", "positions_angstrom": [[3.497, 2.172, 6.16], [4.709, 10.22, 8.487], [0.591, 2.062, 8.522], [7.433, 2.546, 9.254], [2.102, 1.363, 6.17], [1.678, 7.81, 5.062], [0.69, 2.12, 10.107], [4.013, 3.32, 11.62], [9.574, 1.588, 8.178], [8.733, 0.353, 10.274], [7.124, 4.083, 9.596], [9.611, 5.189, 11.13], [6.218, 4.272, 10.911], [1.025, 2.388, 5.504], [9.637, 4.157, 6.253], [4.038, 8.484, 5.714], [7.383, 0.137, 8.129], [5.687, 0.768, 6.32], [4.987, 8.214, 10.492], [5.501, 3.621, 12.195], [0.015, 6.079, 10.1], [10.448, 8.305, 8.795], [4.658, 1.003, 9.494], [8.532, 4.656, 10.076], [1.365, 6.654, 7.442], [8.922, 6.267, 7.873], [8.318, 7.563, 10.085], [2.386, 8.043, 9.691], [2.509, 8.99, 5.82], [9.383, 8.971, 12.066], [2.26, 10.498, 5.295], [3.349, 1.121, 10.47], [4.19, 7.248, 8.091], [8.236, 1.189, 8.997], [9.948, 6.637, 5.527], [6.011, 10.142, 7.461], [7.526, 5.428, 5.833], [3.867, 7.36, 9.681], [5.747, 3.474, 6.234], [5.303, 9.878, 12.552], [4.978, 2.168, 6.774], [1.568, 10.192, 14.423], [10.262, 3.903, 11.844], [4.911, 2.234, 8.417], [9.001, 5.64, 6.381], [6.946, 7.864, 12.289], [5.216, 6.1, 6.194], [1.629, 1.094, 7.718], [0.341, 2.406, 11.644], [0.963, 3.523, 7.882], [5.411, 8.332, 12.074], [9.531, 7.027, 9.152], [6.175, 0.685, 12.142], [3.199, 1.962, 11.877], [8.423, 7.679, 11.708], [3.588, 5.994, 10.541], [6.142, 2.211, 12.689], [1.334, 7.475, 12.688], [6.573, 4.87, 8.287], [2.074, 9.091, 7.372], [7.643, 0.252, 12.624], [5.899, 0.857, 10.537], [10.032, 1.178, 12.314], [1.741, 2.354, 12.39], [8.998, 10.537, 11.819], [6.244, 4.941, 6.68], [4.938, 7.596, 6.722], [1.471, 7.997, 8.368], [6.199, 8.6, 6.994], [1.042, 6.544, 5.843], [1.518, 5.007, 5.56], [0.704, 3.779, 6.279], [9.507, 6.729, 20.474], [0.674, 8.192, 20.562], [6.027, 6.928, 23.068], [9.527, 4.405, 22.878], [6.093, 1.399, 20.04], [7.777, 5.813, 23.36], [7.773, 9.692, 24.814], [7.538, 0.425, 21.209], [6.027, 4.404, 22.876], [7.772, 5.842, 21.302], [2.527, 6.928, 23.07], [9.513, 4.76, 19.638], [4.276, 5.814, 23.36], [0.775, 0.566, 23.346], [7.78, 7.253, 24.88], [3.95, 10.383, 16.204], [9.526, 1.685, 23.06], [7.39, 4.734, 17.78], [8.366, 8.474, 20.622], [9.367, 3.086, 14.467], [4.262, 1.044, 21.126], [4.274, 9.693, 24.818], [4.277, 7.252, 24.883], [0.701, 5.76, 21.277], [6.024, 9.656, 22.864], [4.275, 4.439, 24.829], [9.527, 6.931, 23.058], [4.274, 1.997, 24.875], [9.527, 9.659, 22.862], [6.027, 8.403, 24.45], [4.35, 9.911, 18.022], [4.131, 5.697, 21.243], [2.527, 9.654, 22.864], [6.119, 6.177, 17.638], [8.317, 3.205, 18.691], [5.919, 9.845, 19.363], [3.782, 1.24, 13.199], [0.776, 5.813, 23.359], [9.527, 8.401, 24.445], [0.777, 4.44, 24.831], [0.776, 1.997, 24.877], [1.693, 3.06, 20.806], [2.527, 8.402, 24.451], [2.526, 1.68, 23.058], [2.732, 4.733, 16.691], [2.684, 7.174, 20.838], [9.527, 3.147, 24.458], [6.026, 3.146, 24.456], [2.141, 2.234, 18.425], [0.939, 8.771, 18.656], [7.775, 4.439, 24.832], [9.802, 7.823, 14.98], [2.525, 4.404, 22.875], [2.338, 7.059, 18.87], [5.438, 4.574, 13.487], [4.275, 0.564, 23.344], [0.772, 7.252, 24.88], [6.026, 1.68, 23.062], [9.455, 10.425, 20.592], [2.438, 1.342, 20.222], [7.776, 1.997, 24.878], [3.097, 6.697, 16.98], [0.822, 0.485, 21.187], [0.924, 7.974, 16.725], [4.947, 5.819, 16.074], [0.775, 9.692, 24.817], [-0.088, 3.657, 21.035], [7.776, 0.567, 23.345], [7.314, 1.566, 18.484], [2.802, 7.262, 15.162], [6.255, 8.618, 20.829], [2.526, 3.146, 24.454], [5.924, 5.104, 20.598], [4.606, 1.53, 18.564], [9.529, 7.089, 16.581], [9.524, 0.58, 15.51], [4.01, 4.52, 14.867], [9.705, 2.785, 17.197], [4.422, 7.446, 12.964], [6.224, 6.885, 19.592], [1.3, 8.297, 14.474], [10.018, 10.093, 18.765], [1.37, 2.195, 15.433], [7.799, 7.286, 16.731], [6.711, 3.347, 20.247], [3.67, 3.22, 17.748], [2.909, 6.348, 12.368], [4.776, 4.773, 18.634], [2.57, 9.962, 18.922], [2.577, 4.866, 13.594], [9.415, 2.145, 20.188], [10.111, 2.14, 15.625], [2.982, 0.982, 14.947], [4.067, 2.678, 15.748], [9.808, 7.272, 18.43], [9.024, 6.246, 12.228], [9.836, 5.481, 16.347], [4.226, 8.326, 20.933], [4.625, 7.925, 17.591]]}, "run_times": ["melt and quench of 2 cells with the learned potential PET-MAD, 64 runs (171 atoms): 4,347 to 7,940 s each on 4 vCPUs (AMD EPYC).", "r²SCAN relaxation, 126 runs (171 atoms): 133 to 1,594 s each on 16 vCPUs (AMD EPYC, Intel Xeon).", "HSE06 single point, 4 runs (171 atoms): 742 to 1,314 s each on 16 vCPUs (AMD EPYC)."]}